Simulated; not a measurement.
{"formula": "Cd2GeO4", "space_group": "Pnma", "property": "the band gap in LAK, TASK, mTASK or HLE17, semilocal stand-ins for a hybrid", "method": {"name": "a meta-GGA made for gaps, starting from the crystal as relaxed in r²SCAN", "program": "VASP 6.6.1", "settings": {"functional": "TASK"}, "run_in": "TASK", "in_general": "Each meta-GGA is self-consistent on the ground state's structure and magnetic order, without spin–orbit coupling. Against measured gaps, our mean signed errors for s–p semiconductors and for insulators over 4.5 eV were: TASK +0.1 and −0.5 eV, mTASK +0.4 and +0.5, LAK −0.2 and −2.4, HLE17 −0.3 and −1.7, and r²SCAN −0.6 and −2.5. All were low for oxides with empty d shells, and TASK averaged −0.7 in oxides and fluorides. VASP gives the levels, and our own scripts find the band edges. Any check in GPAW calls Libxc through a wrapper of our own for LAK and HLE17, and makes some of its PAW files afresh."}, "values": {"band_gap_in_TASK_in_eV": 2.84, "excess_of_the_least_direct_gap_over_the_band_gap_in_TASK_in_eV": 0}, "structure": {"cell": {"a": 11.179, "b": 6.597, "c": 5.22}, "sites": [["Cd", "4a", 0, 0, 0], ["Cd", "4c", 0.2197, 0.25, 0.4883], ["Ge", "4c", 0.4017, 0.25, 0.933], ["O", "4c", 0.0471, 0.25, 0.7105], ["O", "4c", 0.4038, 0.25, 0.2668], ["O", "8d", 0.1652, 0.539, 0.2801]], "relaxed_in": "r²SCAN", "starting_structure": "a measured one from the Crystallography Open Database"}, "notes_on_the_results": {"notes": ["Band gap in TASK, by VASP, on the structure that r²SCAN gave: 2.84 eV, direct, at Γ.", "Band gap in r²SCAN itself, by our DFT code in the ground state: 1.75 eV, direct, at Γ."]}, "run_times": {"this_calculation": ["VASP, TASK ground state and band-edge search (28 atoms, 24 k-points): 14 min on 16 vCPUs (Intel Xeon)."]}}